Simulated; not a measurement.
{"formula": "BaCaGa4", "space_group": "Imm2", "property": "optical response and colour of a metal", "method": {"name": "r²SCAN", "program": "dft", "known_error": "In our tests on 21 metals, its reflectance near 633 nm missed the measured one by 4 percentage points in the median, but by 19 to 28 in copper, TiN and AuAl₂, and in an earlier test by 38 in VN."}, "notes": ["The spectrum is that of independent particles, without local fields or spin–orbit coupling. The free electrons' damping isn't calculated, but taken as 0.1 eV. The transitions between bands are smeared by 0.1 eV, and their lifetimes, which would smooth peaks and dips, are left out.", "A reflectance is a flat surface's at normal incidence, and the colour is that of its mirror reflection in daylight. They and ε are means over polarisations. The film is free-standing and has that mean ε, and the sunlight is AM1.5G. The sphere is far smaller than the wavelength, and a value for a range is a mean over photon energy.", "The lowest plasmon is taken as the first energy at which ε₁ rises through zero with an ε₂ under 2, or under 5 if that zero is sharp. The strongest peak of energy loss can lie far higher. Over 8 eV ε₁ often grazes zero, so the plasmon can be many eV wide, and another zero could have counted. Its energy hasn't been tested against measurement."], "structure": {"cell": {"a": 4.726, "b": 7.91, "c": 7.586}, "sites": [["Ba", "2a", 0, 0, 0], ["Ca", "2b", 0, 0.5, 0.0985], ["Ga", "4d", 0, 0.1774, 0.4144], ["Ga", "4d", 0, 0.3266, 0.7306]], "relaxed_in": "r²SCAN", "starting_structure": "a calculated one from the Alexandria database"}, "values": {"unscreened_plasma_energy_of_free_electrons_eV": 2.52, "least_unscreened_plasma_energy_over_polarisations_eV": 2.21, "polarisation_of_plasmon_and_onset": "along a", "lowest_plasmon_eV": 12.01, "interband_onset_eV": null, "reflectance_percent": {"450 nm": 63, "550 nm": 60, "633 nm": 57, "650 nm": 57}, "permittivity_at_633_nm": {"ε1": 10, "ε2": 32}, "interband_ε2": {"0.5 eV": 26, "0.75 eV": 21, "1 eV": 19, "1.25 eV": 20, "1.5 eV": 29, "2 eV": 32, "3 eV": 21, "5 eV": 4.7}, "colour_CIELAB": {"L*": 82, "a*": -1, "b*": -3, "C*": 4}, "sunlight_absorbed_by_an_opaque_piece_percent": 43, "daylight_through_a_10_nm_film_percent": 12, "width_of_hyperbolic_range_eV": 0.0, "absorption_of_a_small_sphere_in_water_um2_per_um3": {"400 to 700 nm": 9.2, "700 to 1350 nm": 2.9}, "mean_interband_ε2_from_800_to_2500_nm": 22}, "ground_state": {"method": "r²SCAN", "program": "dft", "energy_above_hull_meV_per_atom": 56, "magnetic_order": "none"}, "notes_on_the_results": {"notes": ["The free electrons' plasma energy is 2.52 eV (3.0 along a, 2.2 along b and 2.2 along c). The plasmon is given for light polarised along a, where the crystal conducts best. That polarisation's ε₁ first rises through zero at 0.81 eV, but with an ε₂ of 33 that is too damped to count as a plasmon. The lowest zero that is sharp, or has little loss, is the plasmon at 12.01 eV.", "Up to 8 eV, the mean ε₂ of the transitions between bands has a local peak of 34 at 1.7 eV. For light polarised along a, the ε₂ of the transitions between bands is already over 1 at 0.3 eV, the lowest energy that is looked at, so no onset is given. A clear window, in which it stays under 1 just above the plasmon, is looked for only where the plasmon lies under 5 eV.", "At 633 nm, depending on the polarisation, it reflects 55% along a, 61% along b and 55% along c, a contrast of 6 points.", "The absorption of a small sphere of it in water has no strong, clear peak between 0.5 and 5 eV, but rises to 107 μm² per μm³ by 5 eV. The sphere's plasmon needs ε₁ near −3.5 and a small ε₂.", "From 0.35 eV to 0.80 eV, ε₁ is negative for one polarisation and positive for another, and that is the widest of several such stretches. But to count as hyperbolic it has to be larger in size than ε₂ in both, and no such range is 0.05 eV wide. Within that stretch it comes nearest at 0.38 eV, where ε is −14 + 74i along a, −5.1 + 20i along b and 6.0 + 25i along c."]}, "run_times": {"this_property": ["r²SCAN single point with independent-particle optics (6 atoms, 500 k-points, 250-point k-mesh for the optics, 88 bands, k·p interpolation between the k-points): 52 s on 4 vCPUs (AMD EPYC)."]}}